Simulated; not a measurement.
{"formula": "HoMnO3", "space_group": "P6_3cm", "property": "the elastic constants, and the bulk, shear and Young's moduli", "method": {"name": "small strains, starting from the crystal as relaxed in RPBE", "program": "our DFT code", "run_in": "RPBE", "as_run": ["Our DFT code strained the relaxed crystal, in RPBE."], "by_quantity": ["bulk modulus: RPBE, Hill's mean"], "in_general": "The cell is strained slightly along each independent direction, its atoms are relaxed, and the elastic constants are read from the stresses, in the ground state's own method and magnetic order. The moduli are Hill's means for a dense polycrystal at 0 K. They say how a perfect crystal gives at first, and nothing of when it yields or breaks. Our DFT code, VASP or ABINIT gives the forces and stresses, and our own scripts fit the constants to them. Outside our DFT code they also relax the atoms, and they correct VASP's stress for its cutoff.", "caveats": ["Our PAW files hold the 4f electrons of Ho in the core, as those of a trivalent ion, so its 4f moments and levels are left out unless a method treats that shell by name."]}, "notes": ["Our DFT code strained the relaxed crystal, in RPBE."], "values": {"bulk_modulus_in_GPa": 135, "shear_modulus_in_GPa": 66, "Young's_modulus_in_GPa": 171}, "structure": {"cell": {"a": 6.197, "c": 11.555}, "sites": [["Ho", "2a", 0, 0, 0], ["Ho", "4b", "1/3", "2/3", 0.0467], ["Mn", "6c", 0.3339, 0, 0.2767], ["O", "2a", 0, 0, 0.3003], ["O", "4b", "1/3", "2/3", 0.2566], ["O", "6c", 0.3067, 0, 0.113], ["O", "6c", 0.3596, 0, 0.4398]], "relaxed_in": "RPBE", "starting_structure": "a measured one from the Crystallography Open Database"}, "notes_on_the_results": {"notes": ["Elastic constants in GPa (atoms relaxed under strains of about 1%, x along a and y in the plane of a and b, averaged over magnetic domains): C₁₁ = 187, C₁₂ = 80.0, C₁₃ = 107, C₃₃ = 289, C₄₄ = 81.9.", "A polycrystal, by Hill's mean: bulk modulus 135 GPa, shear modulus 66.2 GPa, Young's modulus 171 GPa, Poisson's ratio 0.29."], "on_the_method": {"caveats": ["Its ground state is ferrimagnetic by opposed spins, unequal in size or number, on sites that are all alike in the starting structure."]}}, "run_times": {"this_calculation": ["Our DFT code, RPBE relaxation in a fixed cell for the elastic constants, 7 runs (30 atoms, 144 k-points, spin-polarised): from 3.6 min (3 steps) to 21 min (16 steps) on 16 vCPUs, summing to 68 min.", "Our DFT code, RPBE single point for the elastic constants (30 atoms, 144 k-points, spin-polarised): 72 s on 16 vCPUs (Intel Xeon).", "Together these used 18 vCPU-hours."]}}